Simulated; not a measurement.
{"formula": "CaHfV2O8", "space_group": "I-4m2", "property": "Raman spectrum", "method": {"name": "harmonic modes at Γ, from force constants, Born charges and Raman tensors by perturbation theory in r²SCAN, with Placzek's formula for a powder's areas at 532 nm and 300 K, off resonance", "program": "The DFT code, with our own scripts for the modes, their symmetries and their areas", "known_error": "In our tests on 40 insulators, half of 110 measured Raman lines were met within 1.4%, and nine in ten within 7%; the line of largest area was the one that is measured strongest in 8 of 10 crystals (whose spectra we took from memory), and no efficiency was set against a measured one."}, "notes": ["Strongest means of largest area. Widths aren't calculated, and a narrow line may stand taller.", "Only a few kinds of bond are examined in naming a mode's motion, so it may also stretch others.", "The values leave out spin–orbit coupling.", "The remaining notes are on the crystal's structure and ground state.", "In our tests on thirteen oxides of pentavalent V, the gap in r²SCAN was from 13% narrower than the measured one to 30% wider, and more often wider."], "caution": "Some of these results are doubtful; see the notes after them.", "values": {"lines_allowed_by_symmetry": 22, "strongest_line_cm-1": 925, "strongest_line_percent_of_area": 30, "strongest_line_efficiency_1e-9_per_cm_per_sr": 430, "total_efficiency_1e-9_per_cm_per_sr": 1400, "lines": [{"frequency_cm-1": 138, "symmetry": "E", "area_percent_of_strongest": 1, "kinetic_energy_and_motion": "Hf 42%, V 25%, Ca 18%"}, {"frequency_cm-1": 150, "symmetry": "B2", "area_percent_of_strongest": 8, "kinetic_energy_and_motion": "Hf 54%, O 18%, Ca 18%"}, {"frequency_cm-1": 164, "symmetry": "E", "area_percent_of_strongest": 10, "kinetic_energy_and_motion": "O 87%; turns VO₄ groups"}, {"frequency_cm-1": 191, "symmetry": "E", "area_percent_of_strongest": 23, "kinetic_energy_and_motion": "O 50%, V 26%"}, {"frequency_cm-1": 231, "symmetry": "B2", "area_percent_of_strongest": "<1", "kinetic_energy_and_motion": "O 41%, Ca 35%, V 20%"}, {"frequency_cm-1": 243, "symmetry": "E", "area_percent_of_strongest": "<1", "kinetic_energy_and_motion": "O 84%"}, {"frequency_cm-1": 264, "symmetry": "B1", "area_percent_of_strongest": 21, "kinetic_energy_and_motion": "O 100%; bends VO₄ groups"}, {"frequency_cm-1": 307, "symmetry": "B2", "area_percent_of_strongest": "<1", "kinetic_energy_and_motion": "O 37%, Ca 33%, V 29%; shifts VO₄ groups"}, {"frequency_cm-1": 308, "symmetry": "E", "area_percent_of_strongest": 3, "kinetic_energy_and_motion": "Ca 45%, O 41%"}, {"frequency_cm-1": 334, "symmetry": "E", "area_percent_of_strongest": 1, "kinetic_energy_and_motion": "O 68%, V 18%"}, {"frequency_cm-1": 370, "symmetry": "B1", "area_percent_of_strongest": "<1", "kinetic_energy_and_motion": "O 100%; bends VO₄ groups"}, {"frequency_cm-1": 381, "symmetry": "A1", "area_percent_of_strongest": 62, "kinetic_energy_and_motion": "O 100%; bends VO₄ groups"}, {"frequency_cm-1": 412, "symmetry": "E", "area_percent_of_strongest": 2, "kinetic_energy_and_motion": "O 88%; bends VO₄ groups"}, {"frequency_cm-1": 427, "symmetry": "B2", "area_percent_of_strongest": 11, "kinetic_energy_and_motion": "O 69%, V 26%; bends VO₄ groups"}, {"frequency_cm-1": 477, "symmetry": "A1", "area_percent_of_strongest": 8, "kinetic_energy_and_motion": "O 100%; bends VO₄ groups"}, {"frequency_cm-1": 509, "symmetry": "B2", "area_percent_of_strongest": 6, "kinetic_energy_and_motion": "O 74%, V 25%; bends VO₄ groups"}, {"frequency_cm-1": 775, "symmetry": "E", "area_percent_of_strongest": 20, "kinetic_energy_and_motion": "O 66%, V 34%; stretches V–O antisymmetrically"}, {"frequency_cm-1": 784, "symmetry": "B2", "area_percent_of_strongest": 25, "kinetic_energy_and_motion": "O 63%, V 37%; stretches V–O antisymmetrically"}, {"frequency_cm-1": 857, "symmetry": "E", "area_percent_of_strongest": 19, "kinetic_energy_and_motion": "O 73%, V 27%; stretches V–O antisymmetrically"}, {"frequency_cm-1": 863, "symmetry": "B2", "area_percent_of_strongest": 3, "kinetic_energy_and_motion": "O 69%, V 30%; stretches V–O antisymmetrically"}, {"frequency_cm-1": 899, "symmetry": "A1", "area_percent_of_strongest": 12, "kinetic_energy_and_motion": "O 100%; stretches V–O symmetrically"}, {"frequency_cm-1": 925, "symmetry": "A1", "area_percent_of_strongest": 100, "kinetic_energy_and_motion": "O 100%; stretches V–O symmetrically"}], "optical_modes_by_where_symmetry_allows_them": {"Raman": "4A1 + 2B1", "Raman and infrared": "7B2 + 9E", "neither Raman nor infrared": "2A2"}, "mean_electronic_permittivity": 4.31}, "structure": {"cell": {"a": 6.985, "c": 6.128}, "sites": [["Ca", "2a", 0, 0, 0], ["Hf", "2c", 0, 0.5, 0.25], ["V", "2b", 0, 0, 0.5], ["V", "2d", 0, 0.5, 0.75], ["O", "8i", 0.1978, 0, 0.6646], ["O", "8i", 0.3219, 0, 0.06]], "relaxed_in": "r²SCAN", "starting_structure": "a calculated one from the Alexandria database"}, "ground_state": {"method": "r²SCAN", "program": "dft", "energy_above_hull_meV_per_atom": 5, "magnetic_order": "none"}, "notes_on_the_results": {"notes": ["In the vibration at 925 cm⁻¹, with the largest move of an atom taken as 0.1 Å, the first-order changes of length include +0.07 to +0.10 Å for V–O (1.70 to 1.71 Å long), −0.06 to −0.01 Å for Hf–O (2.17 to 2.27 Å long, and changing most at 2.17) and −0.09 to 0.00 Å for Ca–O (2.28 to 2.48 Å long, and changing most at 2.28).", "For the three strongest lines, the sites with at least 15% of the kinetic energy are: O2 (69%) and O1 (31%) in the A1 line at 925 cm⁻¹; O1 (79%) and O2 (21%) in the A1 line at 381 cm⁻¹; O1 (63%) and V1 (36%) in the B2 line at 784 cm⁻¹. An element's sites are numbered in the structure's order.", "With a least direct gap of only 2.98 eV in r²SCAN, the Raman strengths are rough, and in our test a gap of 1.2 eV gave ZnO the wrong strongest line. They grow fast as a gap narrows, so any error in the gap shows in them, and a laser of 2.33 eV that is near the real gap, or above it, gives other strengths, by resonance.", "Polar modes are given at their transverse frequencies, with only the Raman area that is scattered within about 15 cm⁻¹ of those. Their longitudinal and oblique waves scatter at other frequencies, up to 981 cm⁻¹, and are left out of the lines, the total and the shares.", "A separate calculation of its harmonic spectrum, by frozen waves, found no imaginary mode at its own wavevectors."]}, "run_times": {"this_property": ["r²SCAN DFPT Γ-point phonons, permittivity and Born charges with their ground state (12 atoms, 5×5×5 k-mesh, further k-points of its own for the field's response): 34 s on 16 vCPUs (Intel Xeon).", "r²SCAN DFPT Raman tensors and χ⁽²⁾ with their ground state (12 atoms, 4×4×4 k-mesh, further k-points of its own for the field's response): 34 s on 16 vCPUs (Intel Xeon).", "Together these used 18 vCPU-minutes."]}}